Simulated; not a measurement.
{"formula": "Na3Ho2SbSe6", "space_group": "C2/m", "property": "effective masses", "method": {"name": "r²SCAN+rVV10 without spin–orbit coupling or phonons, as the bare bands' conductivity masses, averaged over each edge's carriers at 300 K", "program": "Our DFT code and BoltzTraP2 26.3.1", "known_error": "We have no test with 4f electrons in the core, and in our tests against HSE06 with spin–orbit coupling, r²SCAN's mean masses were 8% off for the electrons of 12 semiconductors and 13% off for the holes of nine, which were mostly too light."}, "notes": ["A carrier's mass is the harmonic mean over directions.", "The distance to the next band is the least at one k-point, among the states within 0.1 eV of the edge.", "Spin–orbit coupling on its heavy atoms can change the masses markedly.", "Real 4f levels, which are left out, can lie within the gap, and then take the place of a band edge.", "Coordinates of k are in the reciprocal axes of the conventional cell.", "The remaining notes are on the crystal's structure and ground state.", "Ho is calculated as trivalent, with its 4f electrons held in the core, so their moment and levels are left out. Its PAW file is pslibrary's, regenerated with an added f projector that was set by agreement with VASP.", "The gap in r²SCAN+rVV10 is usually too narrow, but the 4f levels that are left out, above all Pr's and Tb's, can really lie inside a wide gap, and make the real one narrower still.", "The ground state's values with spin–orbit coupling are our DFT code's without it, plus the changes that VASP finds in r²SCAN, since our DFT code can't add it with our PAW files that hold 4f electrons in the core."], "values": {"electron_mass_mₑ": 0.85, "electron_masses_by_direction_mₑ": {"at 10° from the normal to the ab plane": 0.68, "at 10° from a": 0.94, "along b": 1.0}, "electron_density_of_states_mass_mₑ": 1.6, "effective_density_of_conduction_states_at_300_K_per_cm3": 5.1e+19, "conduction_bottom_at": "zone-boundary point k = (0, 1, 0)", "distance_to_the_next_conduction_band_eV": 0.07, "hole_mass_mₑ": 1.1, "hole_masses_by_direction_mₑ": {"at 2° from a": 0.64, "along b": 1.2, "at 2° from the normal to the ab plane": 2.8}, "hole_density_of_states_mass_mₑ": 3.3, "effective_density_of_valence_states_at_300_K_per_cm3": 1.5e+20, "valence_top_at": "near k = (0.24, 0.16, 0.23)", "distance_to_the_next_valence_band_eV": 0.47}, "structure": {"cell": {"a": 7.106, "b": 12.305, "c": 7.256, "beta": 109.04}, "sites": [["Na", "2a", 0, 0, 0], ["Na", "4g", 0, 0.3368, 0], ["Ho", "4h", 0, 0.167, 0.5], ["Sb", "2d", 0, 0.5, 0.5], ["Se", "4i", 0.2413, 0, 0.7315], ["Se", "8j", 0.2454, 0.3322, 0.7326]], "relaxed_in": "r²SCAN+rVV10", "starting_structure": "a calculated one from the Alexandria database"}, "ground_state": {"method": "r²SCAN+rVV10", "program": "our DFT code", "energy_above_hull_meV_per_atom": 8, "magnetic_order_without_4f_moments": "none"}, "run_times": {"this_property": ["Our DFT code, r²SCAN+rVV10 single point with band energies, 5 runs (12 atoms, 32 k-points): from 10 s (bands at 269 k-points) to 26 s (bands at 320 k-points) on 16 vCPUs, summing to 80 s.", "Our DFT code, r²SCAN+rVV10 single point with band energies, 2 runs (12 atoms, 32 k-points): 5 s (bands at 1 k-point) and 7 s (bands at 16 k-points) on 4 vCPUs (AMD EPYC).", "BoltzTraP2, band interpolation and Boltzmann transport (12 atoms, 4 bands, 601 irreducible k-points): 19 s on 4 vCPUs (Intel Xeon).", "Together these used 23 vCPU-minutes."]}}